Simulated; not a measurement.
{"formula": "SrPd3B", "space_group": "Pm-3m", "property": "Bader charges", "method": {"name": "r²SCAN, with Bader's analysis of the density", "program": "our DFT code", "known_error": "In our tests on over 100 crystals, our DFT code's and VASP's mean charges of an element differed by 0.01 e in the median, and by about 0.3 e at most, in perchlorates, where our DFT code's match a calculation with all the electrons."}, "notes": ["A Bader charge is not an oxidation state: in a salt it's usually smaller, and in an alloy it also counts how the atoms share the space.", "Our own script averages the atoms' charges, and gives any maximum of the density on a bond between two like atoms of a non-metal or metalloid to those atoms.", "Electrons between the atoms, as in an electride, count as an atom's unless the density has a maximum there."], "values": {"mean_charges_e": {"Sr": 1.37, "Pd": -0.43, "B": -0.08}, "mean_basin_volumes_Å3": {"Sr": 16.1, "Pd": 19.6, "B": 7.9}}, "structure": {"cell": {"a": 4.359}, "sites": [["Sr", "1a", 0, 0, 0], ["Pd", "3c", 0, 0.5, 0.5], ["B", "1b", 0.5, 0.5, 0.5]], "relaxed_in": "r²SCAN", "starting_structure": "a calculated one from the Alexandria database"}, "ground_state": {"method": "r²SCAN", "program": "our DFT code", "energy_above_hull_meV_per_atom": 111, "magnetic_order": "none"}, "run_times": {"this_property": ["Our DFT code, r²SCAN single point with Bader charges (5 atoms, 1,024 k-points): 16 s on 4 vCPUs (Intel Xeon)."]}}